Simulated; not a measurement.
{"formula": "TiIrSn", "space_group": "Pnma", "property": "Mössbauer parameters", "of": {"nucleus": "119Sn"}, "method": {"name": "r²SCAN", "program": "dft", "known_error": "In our tests its isomer shifts missed 27 measured ones by 0.12 mm/s on average, and its splittings were typically a quarter off, and too large for tin(II)."}, "notes": ["The parameters are for atoms at rest. Velocities are for the γ ray of 23.87 keV. The splitting has the sign of eQVzz, for the excited level's tabulated quadrupole moment Q of −132 mb (Stone, IAEA, INDC(NDS)-0833, 2021).", "The isomer shift is against CaSnO₃ or SnO₂, from the density at the nucleus by a straight line that is fitted to the measured shifts of 27 sites. How well it ranks similar crystals hasn't been tested.", "Spin–orbit coupling is left out, which can move the gradients at and beside Ir and Sn. In our tests it moved some heavy elements' by next to nothing, and Bi's in Bi₂Se₃ by over half.", "The remaining notes are on the crystal's structure and ground state.", "The crystal lies 261 meV per atom above another structure of this formula, one built by analogy with a form of TiRhSn, in space group Cm."], "caution": "The crystal's structure or ground state is in some doubt; see the notes after the results.", "structure": {"cell": {"a": 6.614, "b": 4.13, "c": 7.867}, "sites": [["Ti", "4c", 0.0329, 0.25, 0.2417], ["Ir", "4c", 0.1182, 0.25, 0.5843], ["Sn", "4c", 0.2134, 0.25, 0.913]], "relaxed_in": "r²SCAN", "starting_structure": "a guess, made by putting other elements into a known structure and scaling its cell"}, "values": {"sites": {"Sn": {"isomer_shift_mm_per_s": 1.56, "quadrupole_splitting_mm_per_s": -0.47, "Vzz_1e21_V_per_m2": 5.5, "asymmetry": 0.49, "Vzz_axis": "towards a neighbouring Ir"}}}, "ground_state": {"method": "r²SCAN", "program": "dft", "energy_above_hull_meV_per_atom": 261, "magnetic_order": "none"}, "notes_on_the_results": {"notes": ["By Löwdin's projections, Sn's valence shell holds 1.41 s and 3.08 p electrons, of which the p orbital along the axis of Vzz holds 0.96 electrons, and the two across it 1.06 each on average. These counts move charge from anions to cations, so they compare only between sites with like neighbours, and to about 0.03 electron. In our tests an imbalance of under 0.2 electron followed the gradient poorly. In a few test crystals an s electron was worth about +3.6 mm/s of shift, and a p electron −0.4.", "The remaining notes are on the crystal's structure and ground state.", "The crystal's relaxation moved far from the starting structure.", "Started from a learned potential's guess instead, DFT relaxes the crystal into another form, with space group P6_3/mmc and 16.93 Å³ per atom, which is 74 meV per atom lower."]}, "run_times": {"this_property": ["r²SCAN single point with electric field gradients, 2 runs (12 atoms): 11 s (420 k-points) and 28 s (840 k-points) on 16 vCPUs (Intel Xeon).", "r²SCAN single point (12 atoms, 420 k-points): 18 s on 16 vCPUs (Intel Xeon).", "Together these used 15 vCPU-minutes."]}}